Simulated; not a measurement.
{"formula": "C18H18N4O4", "space_group": "P-1", "property": "effective masses", "method": {"name": "r²SCAN+rVV10 without spin–orbit coupling or phonons, as the bare bands' conductivity masses, averaged over each edge's carriers at 300 K", "program": "The DFT code and BoltzTraP2 26.3.1"}, "notes": ["A carrier's mass is the harmonic mean over directions.", "The distance to the next band is the least at one k-point, among the states within 0.1 eV of the edge.", "A density-of-states mass gives the effective density of states at 300 K, and can lie under the conductivity mass where a band isn't parabolic.", "Values are capped at 50 mₑ. A heavier mass is only rough, and the interpolation's noise can make it far too light.", "Coordinates of k are in the reciprocal axes of the conventional cell.", "The remaining notes are on the crystal's structure and ground state.", "In a crystal of molecules, the gap in r²SCAN+rVV10 was typically 35 to 45% narrower than by G₀W₀ in our tests."], "caution": "Some of these results are doubtful; see the notes after them.", "structure": {"cell": {"a": 7.005, "b": 7.006, "c": 9.128, "alpha": 83.27, "beta": 78.32, "gamma": 64.23}, "sites": [["C", "2i", 0.0342, 0.0909, 0.4863], ["C", "2i", 0.1452, 0.7013, 0.5574], ["C", "2i", 0.251, 0.2961, 0.0552], ["C", "2i", 0.3175, 0.7744, 0.9748], ["C", "2i", 0.3343, 0.3028, 0.1785], ["C", "2i", 0.3764, 0.718, 0.6993], ["C", "2i", 0.3868, 0.254, 0.9177], ["C", "2i", 0.3981, 0.7815, 0.0993], ["C", "2i", 0.451, 0.7316, 0.8347], ["H", "2i", 0.0799, 0.1179, 0.587], ["H", "2i", 0.0933, 0.5728, 0.5672], ["H", "2i", 0.0854, 0.3207, 0.0669], ["H", "2i", 0.1766, 0.05, 0.3988], ["H", "2i", 0.151, 0.8013, 0.9854], ["H", "2i", 0.2311, 0.3371, 0.2869], ["H", "2i", 0.2877, 0.6612, 0.4688], ["H", "2i", 0.2968, 0.815, 0.2082], ["H", "2i", 0.4895, 0.707, 0.5945], ["O", "2i", 0.1111, 0.2754, 0.8051], ["O", "2i", 0.4229, 0.2009, 0.6667], ["N", "2i", 0.1955, 0.7155, 0.7011], ["N", "2i", 0.3012, 0.2431, 0.7877]], "relaxed_in": "r²SCAN+rVV10", "starting_structure": "a measured one from the Crystallography Open Database"}, "values": {"electron_mass_mₑ": 7.4, "electron_masses_by_direction_mₑ": {"at 31° from [1−11]": 5.0, "at 7° from b": 8.8, "at 8° from [10−1]": 11}, "electron_density_of_states_mass_mₑ": 6.4, "effective_density_of_conduction_states_at_300_K_per_cm3": 4.1e+20, "conduction_bottom_at": "zone-boundary point k = (0.5, 0.5, 0.5)", "distance_to_the_next_conduction_band_eV": 0.17, "hole_mass_mₑ": 32, "hole_masses_by_direction_mₑ": {"at 7° from c": 15, "at 7° from the normal to the bc plane": 49, "at 10° from b": "over 50"}, "hole_density_of_states_mass_mₑ": 19, "effective_density_of_valence_states_at_300_K_per_cm3": 2.1e+21, "valence_top_at": "zone-boundary point k = (0, 0, 0.5)", "distance_to_the_next_valence_band_eV": 0.14}, "ground_state": {"method": "r²SCAN+rVV10", "program": "dft", "energy_above_hull_meV_per_atom": 356, "magnetic_order": "none"}, "notes_on_the_results": {"notes": ["The valence band comes within 0.02 eV of its top at the zone-boundary point k = (0.5, 0.5, 0.5) too.", "Holes, whose edge lies at the zone-boundary point k = (0, 0, 0.5): 15.1 mₑ at 7° from c, 49.2 at 7° from the normal to the bc plane and 150 at 10° from b, with a harmonic mean of 32.1. Their band comes within 0.02 eV of that edge at the zone-boundary point k = (0.5, 0.5, 0.5), where the gap counts as direct. Their density-of-states mass, with all bands and valleys, is 18.9 mₑ. At the edge's own wavevector, the next band lies 0.24 eV lower. Among the states within 0.1 eV of the edge, that vertical distance falls to about 0.14 eV.", "HSE06 puts the valence top at zone-boundary point k = (0.5, 0, 0.5), so the holes' masses may differ from these.", "The remaining notes are on the crystal's structure and ground state.", "Its volume ends 5% smaller than in the measured structure from which it began. The calculation leaves out thermal and zero-point expansion."], "on_the_method": {"known_error": "We have no test on crystals of molecules or on bands as narrow as its electrons' and holes', whose masses depend strongly on the functional, and whose real carriers often hop as small polarons."}}, "run_times": {"this_property": ["r²SCAN+rVV10 single point with band energies, 6 runs (44 atoms, 32 k-points): from 8 s (bands at 1 k-point) to 33 s (bands at 320 k-points) on 16 vCPUs, summing to 2.0 min.", "BoltzTraP2, band interpolation and Boltzmann transport (44 atoms, 7 bands, 365 irreducible k-points): 5 s on 4 vCPUs (AMD EPYC).", "Together these used 32 vCPU-minutes."]}}